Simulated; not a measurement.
{"formula": "SiC", "space_group": "R3m", "property": "point defect", "of": {"defect": "P on Si's site", "site": ["Si", "3a", 0, 0, 0.2963]}, "method": {"name": "HSE06 supercell at one k-point, with the atoms held where r²SCAN left them after a search in PBEsol, and corrected for its size", "program": "VASP 6.6.1, with our DFT code for the band gap and the permittivities, and pydefect 0.10.1 for the correction", "known_error": "Twenty donors' levels were 0.13 eV from measured ones on average, but the eight deeper than 0.1 eV were 0.3 off and the worst 1.2."}, "notes": ["Only the nearest neighbours are listed, so longer bonds may be left out.", "The remaining notes are on the crystal's structure and ground state.", "The gap in r²SCAN is typically 20 to 30% too narrow, by our tests."], "caution": "Some of these results are doubtful; see the notes after them.", "structure": {"cell": {"a": 3.078, "c": 68.004}, "sites": [["Si", "3a", 0, 0, 0], ["Si", "3a", 0, 0, 0.0741], ["Si", "3a", 0, 0, 0.1482], ["Si", "3a", 0, 0, 0.2223], ["Si", "3a", 0, 0, 0.2963], ["Si", "3a", 0, 0, 0.4445], ["Si", "3a", 0, 0, 0.5926], ["Si", "3a", 0, 0, 0.7037], ["Si", "3a", 0, 0, 0.8519], ["C", "3a", 0, 0, 0.0278], ["C", "3a", 0, 0, 0.1019], ["C", "3a", 0, 0, 0.1759], ["C", "3a", 0, 0, 0.25], ["C", "3a", 0, 0, 0.3241], ["C", "3a", 0, 0, 0.4723], ["C", "3a", 0, 0, 0.6205], ["C", "3a", 0, 0, 0.7316], ["C", "3a", 0, 0, 0.8797]], "relaxed_in": "r²SCAN", "starting_structure": "a measured one from the Crystallography Open Database"}, "values": {"host_band_gap_eV": 2.92, "stable_charges": [1, 0], "transition_levels": [{"charges": "+1/0", "above_valence_band_eV": 2.86, "below_conduction_band_eV": 0.06, "kind": "shallow donor"}]}, "measured": ["Measured on SiC (6H, P63mc): defect level below the conduction band 130 meV, or 0.13 eV (for P, donor, cubic Si site).", "Measured on SiC (4H, P63mc): defect level below the conduction band 93 meV, or 0.093 eV (for P, donor).", "Measured on SiC (4H, P63mc): defect level below the conduction band 93 meV (for P, 300 K, donor, cubic site).", "Measured on SiC (6H, P63mc): defect level below the conduction band 0.135 eV (for P, donor).", "Measured on SiC (4H, P63mc): defect level below the conduction band 120 meV (for P, donor, cubic Si site).", "Measured on SiC (4H, P63mc): defect level below the conduction band 60 meV (for P, donor, hexagonal Si site)."], "ground_state": {"method": "r²SCAN", "program": "our DFT code", "energy_above_hull_meV_per_atom": 0, "magnetic_order": "none"}, "notes_on_the_results": {"notes": ["Charges from +1 to −1 were calculated, in a supercell of 162 atoms whose images lie 9.2 Å apart. There, at one mean-value k-point, away from Γ, VASP relaxed twelve defect structures with PBEsol, and then, with r²SCAN, the best at each charge that the defect held. A relaxation stops, often at its first step in the second functional, once it is predicted to gain under 4 meV more in the first or 8 meV in the second, and that gain is counted. One that runs out of steps may have up to 50 meV left. The size correction (after Kumagai and Oba) uses a static permittivity of 9.8 to 10.3 by axis. Of three sites it is on the one that is lowest at a charge of +1, by 0.04 and 0.09 eV in PBEsol. Its other charges were started only there, and on another site its levels may differ. Of the nine sites that Si has, only three were calculated.", "VASP then ran HSE06 on two of the defect's structures and on the perfect cell, with the atoms held. Those are the states that were stable in r²SCAN or might become so, and the hybrid hasn't tested any other charge. The valence-band top is the perfect cell's highest level, moved by r²SCAN's step from its k-point to the true top, and the gap of 2.9 eV is HSE06's by our DFT code.", "As the Fermi level rises through the gap, the defect's charge goes from +1 to 0. (+1/0) is shallow: no deeper state of its electron was found, and a hydrogen-like model with a calculated band mass of 0.4 free-electron masses binds it by roughly 0.055 eV. No negative state was found to be stable in the gap.", "Counting from the valence-band top, the study from r²SCAN's energies, in the same gap, has (+1/0) shallow, about 0.055 eV from the conduction-band bottom by a hydrogen-like model.", "At a charge of +1, it has 4 C at 1.82 Å, where Si had 4 C at 1.88 Å.", "At a charge of −1 the extra electrons spread widely from each of the search's usual starting structures that settled in PBEsol, whose conduction band lies too low. So four distorted starting structures were relaxed again at a k-point where that band lies 0.35 eV higher. None gave a settled structure with those electrons localised in the gap. A DX centre isn't ruled out.", "A shallow level's depth isn't the hybrid's own, since the model takes its mass and permittivity from the study in r²SCAN. HSE06 often makes so wide a gap too narrow, by a few tenths of an eV or, in the widest, by over 2 eV, so levels may lie further from one edge or both than is given, and one just inside the true gap may be missed."]}, "run_times": {"this_property": ["Our DFT code, r²SCAN single point (18 atoms, 64 k-points): 4 s on 4 vCPUs (Intel Xeon 6975P-C).", "Our DFT code, HSE06 single point with band energies (18 atoms, 64 k-points, bands at 2 k-points): 58 s on 16 vCPUs (Intel Xeon).", "Our DFT code, r²SCAN single point with band energies (18 atoms, 100 k-points, bands at 4 k-points): 8 s on 4 vCPUs (AMD EPYC).", "Our DFT code, r²SCAN DFPT Γ-point phonons, permittivity and Born charges with their ground state (18 atoms, 64 k-points, further k-points of its own for the field's response): 91 s on 4 vCPUs (Intel Xeon 6975P-C).", "pydefect, finite-size charge corrections, 13 runs: 2 to 4 s each on 4 vCPUs, summing to 40 s.", "Its runs, timed or not, include those on the perfect crystal, and the semilocal search for the defect's structures."]}}